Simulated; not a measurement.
{"formula": "AlHCl4", "space_group": "C2/c", "property": "band gap", "method": {"name": "HSE06, without phonons or spin–orbit coupling, but for the values that name the coupling", "program": "dft"}, "notes": ["HSE06's band edges were sought on its k-mesh, at points where the ground state's bands lie at or near their edges, and where its own levels pointed to a narrower gap. So a place that symmetry doesn't fix is usually taken from those bands, and is only rough.", "Coordinates of k are in the reciprocal axes of the conventional cell."], "structure": {"cell": {"a": 5.587, "b": 16.635, "c": 5.945, "beta": 94.29}, "sites": [["Al", "4e", 0, 0.0522, 0.25], ["H", "4e", 0, 0.6446, 0.25], ["Cl", "8f", 0.2291, 0.0484, 0.5875], ["Cl", "8f", 0.2481, 0.1515, 0.1196]], "relaxed_in": "r²SCAN+rVV10", "starting_structure": "a calculated one from the Alexandria database"}, "values": {"band_gap_eV": 6.75, "gap_type": "indirect, but nearly direct", "valence_top_at": "near k = (0, 0.5, 0)", "conduction_bottom_at": "Γ", "least_direct_gap_eV": 6.76, "least_direct_gap_at": "Γ", "band_gap_with_spin_orbit_eV": 6.75}, "ground_state": {"method": "r²SCAN+rVV10", "program": "dft", "energy_above_hull_meV_per_atom": 61, "band_gap_eV": 5.95, "magnetic_order": "none"}, "notes_on_the_results": {"notes": ["At their nearest, the two edges' k-points lie 0.19 Å⁻¹ apart.", "Spin–orbit coupling doesn't change the gap in r²SCAN on this structure, and so is taken not to change HSE06's."], "on_the_method": {"known_error": "In our tests on 19 halides to which it gave over 6 eV, HSE06 was 2 eV narrower than the measured gap on average."}}, "run_times": {"this_property": ["HSE06 single point with band energies (12 atoms, 36 k-points, bands at 7 k-points): 7 s on 16 vCPUs (AMD EPYC).", "r²SCAN single point (12 atoms, 36 k-points): 7 s on 4 vCPUs (Intel Xeon).", "r²SCAN single point (12 atoms, 192 k-points): 7 s on 16 vCPUs (Intel Xeon).", "r²SCAN single point with band energies (12 atoms, 36 k-points, bands at 103 k-points): 8 s on 16 vCPUs (Intel Xeon).", "r²SCAN single point with band energies, 3 runs (12 atoms, 36 k-points): from 8 s (bands at 8 k-points) to 12 s (bands at 23 k-points) on 4 vCPUs (Intel Xeon), summing to 29 s.", "r²SCAN+SOC single point with band energies (12 atoms, 36 k-points, with a search for the band edges over many further k-points): 13 s on 16 vCPUs (Intel Xeon).", "Together these used 12 vCPU-minutes.", "Of these, the runs added for a study of the band edges with spin–orbit coupling (methods run: r²SCAN, r²SCAN+SOC) used 9.9 vCPU-minutes.", "A calculation may also rest on runs that weren't added for it."]}}